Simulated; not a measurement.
{"formula": "Hg4BeSe5", "space_group": "I-4", "property": "dielectric response", "method": {"name": "r²SCAN perturbation theory for the field, and r²SCAN+rVV10 finite displacements for the vibrations, at 0 K", "program": "dft", "known_error": "In our tests against measurements, in r²SCAN, electronic permittivities were typically 5% off (81 crystals)."}, "notes": ["The remaining notes are on the crystal's structure and ground state.", "With spin–orbit coupling a gap in r²SCAN+rVV10 is usually too narrow, so it needn't be nearer the real one than the gap without."], "caution": "Some of these results are doubtful; see the notes after them.", "structure": {"cell": {"a": 9.336, "c": 5.957}, "sites": [["Hg", "8g", 0.1011, 0.2874, 0.4983], ["Be", "2a", 0, 0, 0], ["Se", "2c", 0, 0.5, 0.25], ["Se", "8g", 0.0843, 0.8201, 0.789]], "relaxed_in": "r²SCAN+rVV10", "starting_structure": "a calculated one, made by putting other elements into a structure from the Materials Project or the Crystallography Open Database and relaxing it with the learned potential PET-OMat"}, "values": {"static_permittivity": null, "electronic_permittivity": null, "ionic_permittivity": null, "refractive_index": null, "principal_refractive_indices": null, "birefringence": null, "reflectance_below_the_gap": null, "electronic_polarisability_Å3_per_formula_unit": null, "static_permittivity_tensor": null, "electronic_permittivity_tensor": null, "born_charges_e": null, "infrared_active_frequencies_cm-1": null, "permittivity_that_each_adds": null, "other_optical_frequencies_cm-1": null, "highest_polar_longitudinal_frequency_cm-1": null}, "ground_state": {"method": "r²SCAN+rVV10", "program": "dft", "energy_above_hull_meV_per_atom": 35, "magnetic_order": "none"}, "notes_on_the_results": {"notes": ["The numbers that follow are only as calculated, and are too unsure to count as results. In r²SCAN+rVV10 the least direct gap is only 0.12 eV, under our limit of 0.3 eV, below which the response to a field may not be converged.", "Electronic permittivity ε∞, with the ions held: 11.93 in the plane of a and b and 11.60 along c, with a mean of 11.82. Well below the gap and above the vibrations, the mean gives a refractive index of 3.438, and the birefringence is 0.049, with the lower index for a field along c. The least direct gap is only 0.12 eV in r²SCAN, whose gaps are usually too narrow, so the electronic permittivity and the figures that follow from it may be too large. In our tests r²SCAN's ε∞ was 7% above measurement in GaAs, but 29% in Cu₂O, whose band edge has d states.", "Born charges in e, as means over directions: Hg +2.94, Be +1.74, Se1 −2.74, Se2 −2.69 (principal values −3.13, −2.56 and −2.39).", "Static permittivity, with the ions free and the cell held: 23.4 in the plane of a and b and 21.2 along c, with a mean of 22.7. Of the 10.9 that the ions add to the mean permittivity, 4.03 comes from the vibration at 110 cm⁻¹ (kinetic energy 59% Se and 40% Hg), 2.04 from that at 47 cm⁻¹ (78% Hg and 20% Se) and 1.78 from that at 122 cm⁻¹ (58% Se and 40% Hg). The lowest vibration that adds 0.1 or more is at 25 cm⁻¹ (87% Hg and 13% Se), and adds 0.84. The polar vibrations' mean frequency, weighted by what each adds and taken over inverse squares, is 59 cm⁻¹.", "Optical vibrations at Γ, without the longitudinal shift, run from 22 to 450 cm⁻¹, and number 27. The lowest optical vibration's kinetic energy is 89% Hg and 11% Se, and the highest one's 94% Be. With the field that a long polar wave brings, the highest frequency in any direction is 459 cm⁻¹.", "Spin–orbit coupling closes the gap in r²SCAN+rVV10, so these values, which leave it out, may be far off.", "The remaining notes are on the crystal's structure and ground state.", "In r²SCAN+rVV10, a gap as narrow as this crystal's is often half the real one, or less."]}, "run_times": {"this_property": ["r²SCAN+rVV10 finite-difference Γ-point phonons with their ground state (10 atoms, 160 k-points): 3.5 min on 16 vCPUs (AMD EPYC).", "r²SCAN DFPT permittivity and Born charges with their ground state (10 atoms, 160 k-points, 10×10×10 k-mesh for the density and further k-points of its own for the field's response): 3.4 min on 16 vCPUs (AMD EPYC).", "Together these used 1.9 vCPU-hours."]}}